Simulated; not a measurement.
{"formula": "Y3Co4Ge4", "space_group": "Immm", "property": "relaxed structure and formation energy", "method": {"name": "r²SCAN", "program": "dft", "known_error": "On magnetic metals in our tests, it missed measured formation enthalpies by 0.08 eV per atom and volumes by 2% on average. Its competing phases and elements may have used any of our builds. Put on one zero, their energies agreed within 0.13 meV per atom in nine of ten, but about one magnetic run in fifty ended in another state."}, "notes": ["A learned potential took the relaxation's first steps, and DFT finished it. No distortion of lower symmetry was looked for, except any that an order of spins or orbitals brings, so the crystal may be unstable against one.", "The hull is built from a list of measured and predicted phases of these elements, in the same method. Most of those were relaxed by a learned potential and then loosely by DFT, which in a few left the potential's cell as it was.", "In our tests the cohesive energies of 22 transition metals missed by 0.4 eV per atom on average, and a compound carries its elements' errors in proportion.", "The states at the Fermi level are averaged over about 0.1 eV.", "A label such as Y1 counts that element's sites, in the structure's order.", "The formation energy is relative to hcp Y (ferromagnetic in r²SCAN, unlike the real metal; the moments lower that metal by about 40 meV per Y atom), ferromagnetic fcc Co (lower in r²SCAN than its usual form) and diamond Ge.", "Our list of phases has no other structure of this formula, so none was compared.", "r²SCAN puts the magnetic metals Cr, Fe and Co too low in energy beside many of their compounds, so one that has been made can seem unstable, most of all where that element is among its competing phases. In our tests, the formation energies of CoSb, Co₂P, Zr₂Co, HfCo₂, FeGe, FeSi and Cr₃Si lay about 0.1 to 0.2 eV per atom above measured ones, but those of Pt's alloys with Cr or Fe (CrPt₃, FePt, FePt₃ and Fe₃Pt) lay about as far below.", "r²SCAN can give a metal moments that are too large, or that the real one lacks, and can choose the wrong order."], "caution": "Some of these results are doubtful; see the notes after them.", "values": {"formation_energy_eV_per_atom": -0.547, "energy_above_hull_meV_per_atom": 65, "cohesive_energy_eV_per_atom": 4.8, "band_gap_eV": 0.0, "states_at_fermi_level_per_eV_per_atom": 0.61, "unenhanced_sommerfeld_coefficient_mJ_per_K2_per_mol_of_atoms": 1.44, "density_g_per_cm3": 6.97, "volume_Å3_per_atom": 17.18, "magnetic_order": "ferromagnetic", "kind_of_order_is_decided_in_this_method": false, "net_moment_μB_per_formula_unit": 1.8, "dimensions_of_bonding": 3, "is_polar": false, "nearest_neighbours_Å": {"Co–Ge": 2.32, "Y–Ge": 3.02, "Y–Co": 3.05}, "neighbours": {"Y1": "4 Co at 3.07 Å and 8 Ge at 3.07 Å", "Y2": "6 Ge (2 at 3.02 and 4 at 3.04 Å) and 8 Co (4 at 3.05, 2 at 3.10 and 2 at 3.19 Å)", "Co1": "4 Ge (2 at 2.32 and 2 at 2.38 Å), 4 Co at 2.80 Å and 4 Y (2 at 3.10 and 2 at 3.19 Å)", "Co2": "3 Ge (2 at 2.32 and 1 at 2.37 Å) and 6 Y (4 at 3.05 and 2 at 3.07 Å)", "Ge1": "2 Co at 2.32 Å, 1 Ge at 2.52 Å and 6 Y (2 at 3.02 and 4 at 3.07 Å)", "Ge2": "5 Co (2 at 2.32, 1 at 2.37 and 2 at 2.38 Å) and 4 Y at 3.04 Å"}, "shortest_distances_of_other_pairs_Å": {"Y–Y": 3.87}, "lowest_mixture_of_other_formulas": [{"formula": "YCo2Ge2", "space_group": "I4/mmm", "share_of_atoms": 0.636, "formation_energy_eV_per_atom": -0.557, "structure_is_from": "the Materials Project"}, {"formula": "Y4Ge3", "space_group": "I-43d", "share_of_atoms": 0.255, "formation_energy_eV_per_atom": -1.013, "structure_is_by_analogy": true}, {"formula": "Co", "share_of_atoms": 0.109}], "energy_above_that_mixture_meV_per_atom": 65}, "structure": {"cell": {"a": 3.868, "b": 4.062, "c": 24.061}, "sites": [["Y", "2a", 0, 0, 0], ["Y", "4j", 0.5, 0, 0.3512], ["Co", "4i", 0, 0, 0.2507], ["Co", "4j", 0.5, 0, 0.0991], ["Ge", "4i", 0, 0, 0.4476], ["Ge", "4j", 0.5, 0, 0.1975]], "relaxed_in": "r²SCAN", "before_relaxation": {"source": "a calculated one from the Alexandria database", "space_group": "Immm", "cell": {"a": 3.902, "b": 4.048, "c": 24.19}, "sites": [["Y", "2a", 0, 0, 0], ["Y", "4j", 0.5, 0, 0.3523], ["Co", "4i", 0, 0, 0.2505], ["Co", "4j", 0.5, 0, 0.0988], ["Ge", "4i", 0, 0, 0.4476], ["Ge", "4j", 0.5, 0, 0.1967]]}}, "notes_on_the_results": {"notes": ["The relaxed crystal is itself among the listed phases, one from Alexandria.", "The magnetic order is undecided, since the lowest states are too close to rank with confidence."]}, "run_times": {"relaxation_and_ground_state": ["The learned potential PET-OMat, first guess at the structure, which DFT may not use (11 atoms): 12 s on 4 vCPUs (AMD EPYC).", "r²SCAN single point, 4 runs (11 atoms): from 18 s (49 k-points, spin-polarised) to 47 s (240 k-points, spin-polarised, light settings) on 4 vCPUs (AMD EPYC), summing to 1.9 min.", "r²SCAN single point, 16 runs (spin-polarised): from 13 s (11 atoms, 256 k-points, light settings) to 90 s (22 atoms, 324 k-points) on 16 vCPUs (AMD EPYC), summing to 11 min.", "r²SCAN relaxation, 5 runs (spin-polarised): from 25 s (11 atoms, 200 k-points, 6 steps) to 2.2 min (22 atoms, 120 k-points, 6 steps) on 16 vCPUs (AMD EPYC), summing to 4.6 min.", "r²SCAN single point with band energies (11 atoms, 648 k-points, bands at 206 k-points, spin-polarised): 46 s on 16 vCPUs (AMD EPYC).", "Together these used 4.5 vCPU-hours."]}}